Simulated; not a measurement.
{"formula": "Bi2Te2S", "space_group": "R3m", "property": "surface energy and band edges", "of": {"face": "(0 0 0 1)", "terminations": ["S, with Bi at 1.29 Å beneath it as cut", "Te, with Bi at 1.76 Å beneath it as cut"]}, "method": {"name": "r²SCAN+rVV10 on a slab", "program": "dft"}, "notes": ["The cut breaks no bond between nearest neighbours.", "The slab's two sides differ, so its energy and stress are their means, and any pair of numbers is in the order of the terminations.", "The slab is bare and stoichiometric. A learned potential (PET-OMat) chose its cut.", "The values leave out spin–orbit coupling.", "The remaining notes are on the crystal's structure and ground state.", "Without spin–orbit coupling, the gap in r²SCAN+rVV10 of a compound of Pb, Bi or Po can be far wider than the real one, as it is in PbTe and Bi₂Te₃.", "With spin–orbit coupling a gap in r²SCAN+rVV10 is usually too narrow, so it needn't be nearer the real one than the gap without."], "caution": "Some of these results are doubtful; see the notes after them.", "structure": {"cell": {"a": 4.272, "c": 30.088}, "sites": [["Bi", "3a", 0, 0, 0], ["Bi", "3a", 0, 0, 0.1934], ["Te", "3a", 0, 0, 0.3917], ["Te", "3a", 0, 0, 0.5951], ["S", "3a", 0, 0, 0.8171]], "relaxed_in": "r²SCAN+rVV10", "starting_structure": "a calculated one from the Alexandria database", "slab": {"atoms": 15, "thickness_A": 30.1, "surface_cell": {"a": 4.27, "b": 4.27, "gamma": 120.0}}}, "values": {"mean_surface_energy_J_per_m2": null, "ionisation_energy_eV": null, "electron_affinity_eV": null}, "ground_state": {"method": "r²SCAN+rVV10", "program": "dft", "energy_above_hull_meV_per_atom": 51, "magnetic_order": "none"}, "notes_on_the_results": {"notes": ["As cut, the slab seems to have an electric field inside, from a polar cut or from charge that passes between its sides, and it wasn't relaxed. Another termination of this face needn't have one. Such a field tilts a slab's levels, and makes its energy depend on its thickness. So its figures are unreliable, and none is given as a value.", "The remaining notes are on the crystal's structure and ground state.", "The crystal lies 51 meV per atom above another structure of this formula, a measured one (COD 9012420) in space group R-3m."], "on_the_method": {"known_error": "None applies, since it gives no value."}}, "run_times": {"this_property": ["The learned potential PET-OMat, first guess at the structure, which DFT may not use (5 atoms): 11 s on 4 vCPUs (AMD EPYC).", "The learned potential PET-OMat, screening and relaxations of candidate slabs (at most 128 atoms, 14 faces): 2.2 min on 16 vCPUs (AMD EPYC).", "r²SCAN+rVV10 single point, 3 runs: from 7 s (5 atoms, 75 k-points) to 46 s (5 atoms, 1,183 k-points) on 4 vCPUs (AMD EPYC), summing to 70 s.", "r²SCAN+rVV10 single point (15 atoms, 169 k-points, cell with vacuum): 17 s on 16 vCPUs (AMD EPYC).", "r²SCAN+rVV10 single point with band energies, 2 runs (5 atoms, bands at 1 k-point): 6 s (50 k-points) and 6 s (100 k-points) on 4 vCPUs (AMD EPYC).", "HSE06 single point with band energies (5 atoms, 100 k-points, bands at 7 k-points): 36 s on 16 vCPUs (AMD EPYC).", "Together these used 56 vCPU-minutes."]}}